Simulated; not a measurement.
{"formula": "La3AlCrS7", "space_group": "P6_3", "property": "electric field gradients and quadrupole couplings", "method": {"name": "r²SCAN", "program": "dft", "known_error": "In our tests on 74 crystals, none a known magnet or with a U, 83 quadrupole couplings lay typically 10% from the measured ones, but small ones can be far off, and in four salts with nearly degenerate d orbitals Fe's Mössbauer splittings were mostly 1.6 to 3 times too large."}, "notes": ["The gradients are for atoms at rest. Vzz is the tensor's principal value of largest size. A coupling is the size of eQVzz/h, for the isotope's tabulated quadrupole moment Q (Stone, IAEA, INDC(NDS)-0833, 2021). A site's number counts its element's sites in the structure's order.", "The remaining notes are on the crystal's structure and ground state.", "r²SCAN can choose the wrong magnetic order, or give one to a crystal that really has none."], "caution": "Some of these results are doubtful; see the notes after them.", "structure": {"cell": {"a": 10.247, "c": 6.041}, "sites": [["La", "6c", 0.1373, 0.374, 0], ["Al", "2b", "1/3", "2/3", 0.42], ["Cr", "2a", 0, 0, 0.2877], ["S", "2b", "1/3", "2/3", 0.786], ["S", "6c", 0.0844, 0.2276, 0.5384], ["S", "6c", 0.103, 0.5847, 0.2751]], "relaxed_in": "r²SCAN", "starting_structure": "a calculated one from the Materials Project"}, "values": {"sites": {"La": {"Vzz_1e21_V_per_m2": 11.4, "asymmetry": 0.76, "isotope": "139La", "quadrupole_coupling_size_MHz": 56.8, "highest_NQR_line_MHz": 11.4}, "Al": {"Vzz_1e21_V_per_m2": -0.5, "asymmetry": 0.0, "Vzz_axis": "along c (towards a neighbouring S)", "isotope": "27Al", "quadrupole_coupling_size_MHz": 1.78, "highest_NQR_line_MHz": 0.534}, "Cr": {"Vzz_1e21_V_per_m2": 0.85, "asymmetry": 0.0, "isotope": "53Cr", "quadrupole_coupling_size_MHz": 3.07, "highest_NQR_line_MHz": 1.54}, "S1": {"Vzz_1e21_V_per_m2": 3.63, "asymmetry": 0.0, "isotope": "33S", "quadrupole_coupling_size_MHz": 6.08, "highest_NQR_line_MHz": 3.04}, "S2": {"Vzz_1e21_V_per_m2": -3.8, "asymmetry": 0.97, "isotope": "33S", "quadrupole_coupling_size_MHz": 6.37, "highest_NQR_line_MHz": 3.65}, "S3": {"Vzz_1e21_V_per_m2": 3.85, "asymmetry": 0.18, "isotope": "33S", "quadrupole_coupling_size_MHz": 6.46, "highest_NQR_line_MHz": 3.25}}}, "ground_state": {"method": "r²SCAN", "program": "dft", "energy_above_hull_meV_per_atom": 0, "magnetic_order": "antiferromagnetic"}, "notes_on_the_results": {"notes": ["By Löwdin's projections, Al's p orbital along the axis of Vzz holds 0.57 electrons, and the two across it 0.55 each on average. These counts move charge from anions to cations, so they compare only between sites with like neighbours, and to about 0.03 electron. So small an imbalance says little about the gradient.", "The gradients are those of the magnetic state, whose order, uneven filling of the orbitals or slight distortion can give a site a gradient or an asymmetry that the structure's symmetry forbids. Where it makes a site's atoms differ, the largest is given. Vzz runs from −0.50 to −0.44 at Al, from +0.25 to +0.85 at Cr and from −3.80 to −3.37 at S2. An NQR line leaves out the hyperfine field of that order, which would split it.", "Where the asymmetry is near 1, Vzz's sign and axis say little.", "The remaining notes are on the crystal's structure and ground state.", "In its magnetic order, a distortion shifts atoms by up to 0.01 Å, which is averaged out in the structure that is given.", "Without a U, the gap in r²SCAN of a compound with moments on an open d shell can be several times too narrow."]}, "run_times": {"this_property": ["r²SCAN single point with electric field gradients (48 atoms, 144 k-points, spin-polarised): 2.4 min on 16 vCPUs (AMD EPYC).", "r²SCAN single point (48 atoms, 144 k-points, spin-polarised): 4.0 min on 16 vCPUs (AMD EPYC).", "Together these used 1.7 vCPU-hours."]}}